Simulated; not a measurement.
{"property": "capture of carriers at a defect's level", "host": "monoclinic HfO₂", "formula": "HfO2", "space_group": "P2_1/c", "defect": "Lu on a site of Hf next to Lu on a site of Hf", "symbol": "Lu_Hf–Lu_Hf", "level": "(-1/-2)", "method": "Every value is calculated by DFT, and not measured, in our plane-wave PAW DFT code. Each is under its method's name: the screened hybrid HSE06; DD-r²SCAN, which is r²SCAN with a share of 1/ε∞ = 0.22 of unscreened exact exchange; the middle-range hybrid HISS; or plain r²SCAN, whose gap is too narrow. The cell has 144 sites, on r²SCAN's lattice, with one mean-value k-point and smooth cutoffs centred on 510 eV (HSE06 and HISS) and 540 eV (DD-r²SCAN and r²SCAN). Each charge's start came from a search of many sites, shapes and spins in r²SCAN and HSE06, on an earlier build. HSE06 relaxed those starts. To find two states that a downhill path joins, one charge's structure is then given the other charge and relaxed. Each method relaxed both states at those spins, and followed each along the line through the minima, with closed shells kept unpolarised. Lower electronic states were searched for at both minima's structures, and not at the other points. The points take a looser SCF tolerance than the default, which moved a test's energy by under 0.2 meV. Where the carrier leaves its orbital on the defect, the difference of the two curves is extended as a straight line. Levels have Kumagai and Oba's correction (Phys. Rev. B 89, 195205), and count from that method's own band edges. The ions beyond the cell are added, as a second vibration that a point charge displaces, to the relaxation energies, Huang–Rhys factors, light, barriers and cross-sections. Cross-sections follow Alkauskas, Yan and Van de Walle (Phys. Rev. B 90, 075202), on each method's anharmonic curves. All take HSE06's electron–phonon coupling with the bands within 26 meV of the edge, uncorrected for the cell's charge, and a point charge's Sommerfeld factor at HSE06's harmonic mean mass. That analysis is by our own code. There is no spin–orbit coupling, dispersion term, vibrational entropy or narrowing of the gap by vibrations.", "lab_check": {"result": "This kind missed most of the marks that were set before it was compared with measurements. Only its levels passed. The figures are HSE06's, mostly for Si, Ge and GaN, and no gate oxide or silicon nitride was checked.", "levels": "Passed in HSE06 and DD-r²SCAN, and missed in the other two. 55 of 57 were found, and missed by 0.13 eV on average (10% of the gap), and by up to 0.67. DD-r²SCAN's missed by 0.13, HISS's by 0.18 and r²SCAN's by 0.28. Differences within a host missed by 0.14 eV, which is 90% of their mean size, though those over 0.2 eV had the right sign in 93% of pairs. The only three in oxides (Ga₂O₃ and ZnO) were all about 0.4 eV too shallow (34 to 71% of their depth). HSE06's gaps of GaN and AlN are 8% too narrow, and the other hybrids' 5 to 16% too wide. Oxides' gaps may be further off.", "relaxation_energies": "Missed. 20 were too large by 0.17 eV on average (53% of the measured mean), as an offset and not a factor, and the other hybrids' were larger still. In GaN about 0.07 eV of that comes from how the measured ones are defined. Changes within a host were good to 28%, and those over 0.1 eV had the right sign in 96% of pairs. Ten phonon energies were 37% too low, largely as they leave out the ions beyond the cell.", "light": "Missed. All 16 energies were too low, by 0.45 eV on average (17%; DD-r²SCAN's missed by 12% and HISS's by 11%) and by up to 1.3 in ZnO, though changes over 0.2 eV within a host all had the right sign. Ten widths in GaN were within 11% on average, but their order was unreliable.", "cross_sections": "Missed badly. 30 of 44 got a value. The 16 that release under three times their relaxation energy were off by a median factor of 10, and by up to 10⁵. The other 14 were off by a median factor of about 6,000, and by up to 10¹⁰ or more, nearly all too low, as were all 7 at attractive centres.", "barriers": "Missed. The cross-sections' own had a value for only 11, which missed by 0.02 eV on average, or as much as their size. Of the 16 classical barriers on the curves, 8 were under 0.1 eV, and the rest were 0.12 to 2.3 eV. So a high barrier or a small cross-section here doesn't show that the real capture is slow."}, "known_error": "A random sample, of 69 levels of 25 defects, was repeated in HSE06 in a cell about twice as large, at one k-point. In gaps over 2 eV the levels moved by 0.3% of the gap on average, the relaxation energies by 1.5% of their mean and the barriers by 5% of theirs. In narrower gaps those were 1.3%, 7% and 27%, the last mostly in a few cases. Cross-sections typically moved under twofold, but at worst by over 10⁵ (in Ge). By the later, fuller set of those repeats, about one in nine distances between the minima, and one in seven Huang–Rhys factors, moved by 10% or more. Searching 26 crossings in all coordinates changed their barriers by about 20% of their mean, and lowered 5 by over 0.1 eV. In a small cell, VASP's HSE06 repeated 172 sums of the two relaxation energies to 0.3% of their mean in the wider gaps, and to 0.5% in the narrower. In one more it ended in another electronic state, and was 55% higher. A barrier that rests on an extended curve is rough. Searching 61 defects again, with three times the random moves, found a lower state at 7 of their 183 stable charges (4%).", "definitions": "Q is the mass-weighted distance along the straight line from the higher charge's minimum (x = 0) to the lower's (x = 1). A charge's relaxation energy is its energy at the other's structure above its own minimum. Its phonon energy is from the cell's curvature along Q about that minimum, and its Huang–Rhys factor counts the phonons in its relaxation. A barrier on the curves is the least classical energy at which the two states meet, with the carrier at its band's edge. Tunnelling or a crossing off the line can make a real activation energy far lower, and a repulsive centre's field adds to it. Marcus's is (released − λ)²/4λ, for the mean relaxation energy λ, where the two are within twofold. A capture is inverted if it releases more than the final charge's relaxation energy. Light's energies are vertical ones, between the level and that band's edge. They're given where they lie in the gap and both charges keep the carrier on the defect, and don't show that it glows. A width is at half height, for a Gaussian. It takes one vibration along the line for all those in the cell, and so is narrower than they would give wherever soft and stiff ones both take part. A cross-section is for direct capture by many phonons alone, into one final structure, and is the coefficient over √(3kT/m), with the density-of-states mass. It leaves out capture through excited or hydrogen-like states, other vibrations, Auger capture and light, so a real one can be far larger. The carrier is taken to be in its band, though many oxides trap holes by themselves. A host's atom between the sites, with an empty site beside it, has sometimes just swung aside by about 1 Å, with its bonds whole. A small v is a vacancy.", "notes_with_values_in_HSE06_unless_they_name_another_method": ["In this host HSE06 traps a hole with no defect, about 0.11 eV from its band's edge. So a defect binds one only by as much as its level is deeper than that.", "Some of these results are doubtful; see the notes after them."], "band_gap_eV": {"HSE06": 5.72, "DD-r²SCAN": 6.58, "HISS": 6.58, "r²SCAN": 4.59}, "level_above_valence_band_eV": {"HSE06": 0.93, "DD-r²SCAN": 1.43, "HISS": 1.5, "r²SCAN": 0.35}, "distance_between_the_minima_u½Å": {"HSE06": 3.39, "DD-r²SCAN": 3.52, "HISS": 3.62, "r²SCAN": 1.78}, "longest_move_of_an_atom_Å": {"HSE06": 0.18, "DD-r²SCAN": 0.19, "HISS": 0.19, "r²SCAN": 0.09}, "part_of_each_relaxation_energy_from_ions_beyond_the_cell_eV": 0.28, "states": [{"charge": -1, "net_spin_μB": 1, "structure_in_HSE06": "One Lu lies on a 7-fold site of Hf, with 7 O at 2.15 to 2.29 Å. One Lu lies on a 7-fold site of Hf, with 7 O at 2.14 to 2.31 Å. Those two atoms are 3.58 Å apart.", "relaxation_is_a_rough_one_from_an_extended_curve_in": "HSE06, DD-r²SCAN and r²SCAN", "relaxation_energy_eV": {"HSE06": 0.94, "DD-r²SCAN": 1.17, "HISS": 1.32, "r²SCAN": 0.42}, "phonon_energy_meV": {"HSE06": 25, "DD-r²SCAN": 26, "HISS": 26, "r²SCAN": 17}, "Huang_Rhys_factor": {"HSE06": 30.0, "DD-r²SCAN": 38.0, "HISS": 43.0, "r²SCAN": 12.0}}, {"charge": -2, "net_spin_μB": 0, "structure_in_HSE06": "One Lu lies on a 7-fold site of Hf, with 7 O at 2.12 to 2.32 Å. One Lu lies on a 7-fold site of Hf, with 7 O at 2.15 to 2.35 Å. Those two atoms are 3.43 Å apart.", "relaxation_energy_eV": {"HSE06": 1.26, "DD-r²SCAN": 1.35, "HISS": 1.42, "r²SCAN": 0.59}, "phonon_energy_meV": {"HSE06": 28, "DD-r²SCAN": 28, "HISS": 28, "r²SCAN": 29}, "Huang_Rhys_factor": {"HSE06": 39.0, "DD-r²SCAN": 42.0, "HISS": 44.0, "r²SCAN": 14.0}}], "electron_capture": {"reaction": "Lu_Hf–Lu_Hf(-1) + e⁻ → Lu_Hf–Lu_Hf(-2)", "centre": "repulsive", "energy_released_eV": {"HSE06": 4.79, "DD-r²SCAN": 5.15, "HISS": 5.07, "r²SCAN": 4.24}, "barrier_rests_on_an_extended_curve_in": "r²SCAN", "barrier_on_the_curves_eV": {"HSE06": "over 2.5", "DD-r²SCAN": "over 2.5", "HISS": "over 2.5", "r²SCAN": "over 2.5"}, "Marcus's_barrier_eV": {"HSE06": "over 2.5", "DD-r²SCAN": "over 2.5", "HISS": "over 2.5", "r²SCAN": "over 2.5"}, "emitted_light_eV": {"HSE06": 3.52, "DD-r²SCAN": 3.8, "HISS": 3.65, "r²SCAN": 3.64}, "its_width_at_0_K_eV": {"HSE06": 0.53, "DD-r²SCAN": 0.53, "HISS": 0.54, "r²SCAN": 0.46}, "absorbed_light_that_frees_the_carrier_eV": {"HISS": 6.39}, "doubts_on_the_cross_section": "In HSE06 the capture releases over three times its relaxation energy, where one vibration gives far too little, and other routes usually take over. The coupling along the line is very weak, as it is where symmetry forbids it, so other vibrations, or a band just past the edge, may carry the capture.", "direct_multiphonon_cross_section_at_300_K_cm²": {"HSE06": "under 1e-24", "DD-r²SCAN": "under 1e-24", "HISS": "under 1e-24", "r²SCAN": "under 1e-24"}, "in_HSE06": {"coupling_eV_per_u½Å": 0.0029, "coupling_taken_at": "Lu_Hf–Lu_Hf(-1)", "Sommerfeld_factor_at_300_K": 0.009}}, "hole_capture": {"reaction": "Lu_Hf–Lu_Hf(-2) + h⁺ → Lu_Hf–Lu_Hf(-1)", "centre": "attractive", "energy_released_eV": {"HSE06": 0.93, "DD-r²SCAN": 1.43, "HISS": 1.5, "r²SCAN": 0.35}, "barrier_rests_on_an_extended_curve_in": "HSE06, DD-r²SCAN, HISS and r²SCAN", "barrier_on_the_curves_eV": {"HSE06": 0.0, "DD-r²SCAN": 0.02, "HISS": 0.01, "r²SCAN": 0.0}, "Marcus's_barrier_eV": {"HSE06": 0.01, "DD-r²SCAN": 0.01, "HISS": 0.0, "r²SCAN": 0.01}, "emitted_light_eV": {"HISS": 0.18}, "absorbed_light_that_frees_the_carrier_eV": {"HSE06": 2.2, "DD-r²SCAN": 2.78, "HISS": 2.93, "r²SCAN": 0.94}, "doubts_on_the_cross_section": "A value over 1.4e-14 cm² passes what s-wave scattering allows at 300 K, so it only shows that the capture is very fast.", "direct_multiphonon_cross_section_at_300_K_cm²": {"HSE06": 4.8e-12, "DD-r²SCAN": 2.9e-12, "HISS": 3.9e-12, "r²SCAN": 1.5e-12}, "its_range_among_the_hybrids_in_decades": 0.2, "in_HSE06": {"coupling_eV_per_u½Å": 0.056, "coupling_taken_at": "Lu_Hf–Lu_Hf(-1)", "Sommerfeld_factor_at_300_K": 30.0, "coefficient_at_300_K_cm³_per_s": 3.2e-05, "cross_section_cm²": {"150 K": 1.1e-11, "450 K": 2.8e-12}, "its_activation_energy_near_300_K_eV": -0.03}}, "agreement_between_methods": {"the_level_lies": {"in the gap's lower half": "HSE06, DD-r²SCAN, HISS and r²SCAN"}, "the_lower_barrier_on_the_curves_is": {"the hole's": "HSE06, DD-r²SCAN, HISS and r²SCAN"}, "the_electron's_capture_is": {"inverted": "HSE06, DD-r²SCAN, HISS and r²SCAN"}, "the_hole's_capture_is": {"not inverted": "HSE06 and r²SCAN", "inverted": "DD-r²SCAN and HISS"}, "range_of_λ_among_the_hybrids_as_percent_of_its_mean": 21}, "atoms_in_HSE06": {"orbital_that_takes_the_carrier": "By Löwdin's projections at x = 0.5 and one k-point, which can make like atoms differ, it has 60% on O7 (mostly p) and 9% on O13 (mostly p), and 3% on the half of the atoms that is furthest from the defect.", "bonds_and_near_distances_that_change_most_Å_from_-1_to_-2": ["Hf1–O7 2.102 → 1.955", "Hf1–O14 2.103 → 2.232", "O7–Lu1 2.227 → 2.115", "Hf1–O15 2.163 → 2.271", "O7–Lu2 2.301 → 2.194", "O6–Lu1 2.226 → 2.318"], "columns": "atom | place at x = 0, in Å from the defect's middle | move to x = 1, in Å | moments at x = 0 and 1, in μB | Bader charges likewise", "nearest_atoms": ["Lu1 | -0.25 -1.15 1.34 | 0.07 0.07 -0.03 | 0.01 0.00 | 2.23 2.23", "Lu2 | 0.25 1.15 -1.34 | 0.01 -0.04 0.05 | 0.01 0.00 | 2.24 2.23", "O1 | 1.45 -0.50 -1.99 | 0.01 0.00 -0.06 | 0.03 0.00 | -1.36 -1.37", "O2 | 1.65 -2.12 1.58 | -0.01 -0.07 0.05 | 0.03 0.00 | -1.36 -1.37", "O3 | 2.10 2.22 -0.97 | 0.00 -0.02 -0.04 | 0.00 0.00 | -1.37 -1.37", "O4 | -0.44 2.64 -2.78 | 0.01 -0.01 0.01 | 0.00 0.00 | -1.41 -1.41", "O5 | -0.87 -2.63 -0.16 | 0.02 0.02 -0.01 | 0.00 0.00 | -1.41 -1.41", "O6 | -1.33 -2.68 2.55 | 0.01 0.00 -0.01 | 0.00 0.00 | -1.41 -1.41", "O7 | 1.11 0.48 0.68 | -0.06 0.03 -0.02 | 0.77 0.00 | -0.85 -1.37", "O8 | 0.58 -0.40 3.28 | -0.01 -0.03 0.04 | 0.02 0.00 | -1.36 -1.36", "O9 | -1.82 0.09 2.37 | 0.01 0.01 0.00 | 0.00 0.00 | -1.42 -1.42", "O10 | -1.38 -0.03 -0.30 | -0.05 0.00 -0.01 | 0.00 0.00 | -1.42 -1.42", "O11 | -0.87 2.69 -0.07 | -0.02 0.02 0.00 | 0.01 0.00 | -1.41 -1.41", "O12 | -0.91 0.02 -2.99 | 0.00 -0.01 0.00 | 0.00 0.00 | -1.41 -1.41", "Hf1 | 2.88 1.60 0.88 | -0.17 -0.07 -0.01 | 0.00 0.00 | 2.75 2.74", "O13 | 1.52 2.94 1.60 | 0.04 0.13 -0.02 | 0.07 0.00 | -1.33 -1.37", "O14 | 4.41 2.67 -0.09 | -0.03 -0.02 -0.01 | 0.00 0.00 | -1.40 -1.42", "O15 | 3.89 2.59 2.51 | -0.02 -0.02 0.01 | 0.00 0.00 | -1.41 -1.42"]}, "curves_in_HSE06": {"columns": "x | Q in u½Å | the cell's energy in eV above its own minimum, of Lu_Hf–Lu_Hf(-1) | of Lu_Hf–Lu_Hf(-2). Brackets mark a point that the curve leaves out, as one charge's electrons are changing their state there or before it, and a dash one that wasn't obtained.", "points": ["-1.69 | -5.72 | 2.605 | 6.629", "-1.25 | -4.23 | 1.405 | 4.693", "-0.83 | -2.80 | 0.606 | 3.141", "-0.42 | -1.41 | 0.151 | 1.923", "0.00 | 0.00 | 0.000 | 0.979", "0.25 | 0.85 | 0.051 | 0.559", "0.50 | 1.69 | 0.195 | 0.253", "0.75 | 2.54 | 0.394 | 0.064", "1.00 | 3.39 | (0.559) | 0.000", "1.37 | 4.64 | (0.759) | 0.148", "1.74 | 5.90 | (1.209) | 0.613", "2.11 | 7.14 | – | 1.415", "2.48 | 8.39 | – | 2.618"]}, "host_crystal": {"primitive_cell_Å": ["5.1136 0.0000 -0.0068", "0.0000 5.1816 0.0000", "-0.8647 0.0000 5.2237"], "supercell_matrix": [[-1, 2, -1], [1, 2, 1], [2, -1, -1]], "nearest_image_Å": 12.4, "means_over_directions_in_r²SCAN": {"optical_permittivity": 4.55, "static_permittivity": 17.6, "mean_longitudinal_optical_phonon_meV": 83}, "masses_of_one_band_and_valley_in_HSE06": {"electron": {"density_of_states": 1.6, "harmonic_mean": 1.3}, "hole": {"density_of_states": 3.1, "harmonic_mean": 2.7}}}, "notes_on_the_results": {"notes_with_values_in_HSE06_unless_they_name_another_method": ["Lu_Hf–Lu_Hf(-1) is never the lowest charge (a negative U), by at least 0.32 eV: 0 and -2 are equal at 1.18 eV from the valence band's edge.", "This Lu_Hf–Lu_Hf(-2) lies 0.08 eV above the lowest that was found at that charge, and so is metastable. The level between the two charges' lowest states is at 0.86 eV from the valence band's edge.", "In the search for starts this pair at -2 lay above its separated parts at every Fermi level, so there it isn't bound, and would last only while they can't move."]}, "run_times": ["HSE06 relaxation and search for lower electronic states in our DFT code, 4 runs (144 atoms): 29 to 67 s each on one H100.", "HSE06 in our DFT code: both charges' relaxations, the points of both curves, and the searches for lower electronic states (144 atoms): 252 s on one H100.", "HSE06 relaxation of the perfect supercell, and band edges in the primitive cell, in our DFT code (144 atoms): 19 s on one H200.", "HSE06 electron–phonon couplings with the band edges in our DFT code (144 atoms): 187 s on one H100.", "DD-r²SCAN in our DFT code: both charges' relaxations, the points of both curves, and the searches for lower electronic states (144 atoms): 353 s on one H100.", "DD-r²SCAN relaxation of the perfect supercell, and band edges in the primitive cell, in our DFT code (144 atoms): 17 s on one H200.", "HISS in our DFT code: both charges' relaxations, the points of both curves, and the searches for lower electronic states (144 atoms): 294 s on one H100.", "HISS relaxation of the perfect supercell, and band edges in the primitive cell, in our DFT code (144 atoms): 49 s on one H200.", "r²SCAN in our DFT code: both charges' relaxations, the points of both curves, and the searches for lower electronic states (144 atoms): 1,252 s on 32 vCPUs (Intel Xeon 6975P-C).", "r²SCAN relaxation of the perfect supercell, and band edges in the primitive cell, in our DFT code (144 atoms): 20 s on 32 vCPUs (AMD EPYC)."]}